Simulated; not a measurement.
{"formula": "NbO2", "space_group": "I4_1/a", "property": "electronic permittivity and Born charges", "method": {"name": "HSE06 perturbation theory, with the ions held, on the structure from r²SCAN", "program": "dft", "known_error": "In our tests of HSE06 on 19 crystals without moments, the electronic permittivity was typically 2% from the measured one, and at worst 35% too low."}, "notes": ["The indices and the reflectance, at normal incidence, hold well below the gap and above the vibrations, and the polarisability is by Clausius and Mossotti's relation. A single permittivity is a mean over directions, and the single index and the reflectance follow from the mean electronic permittivity. The principal indices are listed lowest first, and the birefringence is their spread.", "Tensors have x along a and y in the plane of a and b, and a Born tensor is that of the atom at its site's listed position, with a row for each direction of the field. An element's sites are numbered in the structure's order.", "The structure's stability wasn't tested in HSE06.", "The remaining notes are on the crystal's structure and ground state.", "A crystal with this formula and space group has been made, but this one began from another, predicted structure, and needn't have the same arrangement of atoms."], "caution": "Some of these results are doubtful; see the notes after them.", "structure": {"origin_choice": 2, "cell": {"a": 9.688, "c": 5.991}, "sites": [["Nb", "16f", 0.0115, 0.0078, 0.2767], ["O", "16f", 0.1027, 0.4012, 0.0078], ["O", "16f", 0.1094, 0.3851, 0.4868]], "relaxed_in": "r²SCAN", "starting_structure": "a calculated one from the Open Quantum Materials Database"}, "values": {"electronic_permittivity": 7.84, "refractive_index": 2.8, "principal_refractive_indices": [2.716, 2.716, 2.959], "birefringence": 0.243, "reflectance_below_the_gap": 0.224, "electronic_polarisability_Å3_per_formula_unit": 5.83, "electronic_permittivity_tensor": [[7.38, 0, 0], [0, 7.38, 0], [0, 0, 8.75]], "born_charges_e": [{"site": "Nb", "mean": 5.13, "tensor": [[5.76, 2.01, 0.24], [1.93, 5.78, -0.5], [0.9, -0.62, 3.84]]}, {"site": "O1", "mean": -3.02, "tensor": [[-2.83, 1.59, -0.05], [1.69, -2.84, -0.08], [1.12, -0.72, -3.38]]}, {"site": "O2", "mean": -2.11, "tensor": [[-2.85, 1.61, 0.59], [1.58, -3.02, -0.41], [-0.08, 0.29, -0.46]]}]}, "measured": ["Measured on NbO2 (low-temperature tetragonal, I41/a): electronic permittivity 7.4 (along c, 298 K, IR reflectance oscillator fit)."], "ground_state": {"method": "r²SCAN", "program": "dft", "energy_above_hull_meV_per_atom": 0, "magnetic_order": "none"}, "notes_on_the_results": {"notes": ["Where the gap without exact exchange is narrow or closed, as it is here, HSE06's electronic permittivity can be far off.", "The remaining notes are on the crystal's structure and ground state.", "At its size, the gap in r²SCAN is typically 20 to 40% too narrow, by our tests, and can be under half the real one."]}, "run_times": {"this_property": ["HSE06 single point (24 atoms, 32 k-points): 22 s on 16 vCPUs (AMD EPYC).", "HSE06 DFPT permittivity and Born charges with their ground state (24 atoms, 32 k-points, further k-points of its own for the field's response): 62 s on 32 vCPUs (AMD EPYC).", "Together these used 39 vCPU-minutes."]}}